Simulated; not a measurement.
{"title": "On fluorinated α-Al₂O₃(0001), with 15.3 F per nm², one Al atom takes 2 PMe₃", "sort": "ligand addition", "process": "A model of a step in thermal atomic layer etching. Materials and reagents are varied systematically, so this pair needn't be a known or workable etch.", "surface": "fluorinated α-Al₂O₃(0001), with 15.3 F per nm². The reacting atom is one of the top Al atoms, chosen for its bonds to F. It starts with 3 O and 3 F as neighbours, of which no F is terminal.", "notation": "Each energy is that of its equation's right side less the left, so it's negative where energy is released. What isn't in square brackets is a gas. PMe₃ is trimethylphosphine.", "series": [{"series": "On fluorides and fluorinated surfaces, a metal atom takes 2 PMe₃", "what_changes": "the surface", "here": "fluorinated α-Al₂O₃(0001), with 15.3 F per nm²"}, {"series": "On surfaces of Al₂O₃ that end in a halide, a metal atom takes 2 PMe₃", "what_changes": "the face or the site", "here": "fluorinated α-Al₂O₃(0001), with 15.3 F per nm²"}, {"series": "On fluorinated α-Al₂O₃(0001), with 15.3 F per nm², one Al atom takes 2 of a neutral base", "what_changes": "the ligand", "here": "PMe₃"}, {"series": "On fluorinated α-Al₂O₃(0001), with 15.3 F per nm², one Al atom takes one PMe₃ after another", "what_changes": "their number", "here": 2}], "method": {"slab": "The slab was cut from the bulk crystal, with 4 Al–O₃–Al layers, of which the lowest is held. Each outer Al and its three O were replaced by three F. Its back has the same ending, which is held too. For this record DFT relaxed all but the 28 held atoms of the slab's 126 (Al₄₂O₄₂F₄₂), in a periodic cell of 12.58 by 12.58 Å at 120° (1.37 nm²) that is 25 Å high.", "dft": "Plane-wave PAW DFT in our DFT code, with a cutoff of 570 eV (around which the plane waves fade out), the Γ point alone, Gaussian smearing of 0.02 eV and a dipole correction. Each gas is one molecule in a box, at the same cutoff. Structures were converged on r²SCAN+rVV10's own forces, to 0.03 eV/Å unless a doubt says otherwise, by our optimiser, in which a learned potential only chooses the next point. Each energy is then a single point with a search for lower electronic states, magnetic ones included. The values in HSE06-D3(BJ), rev-vdW-DF2, RPBE and ωB97M-V are such single points on r²SCAN+rVV10's structures, and not those methods' own minima or saddles. RPBE has no dispersion term, so can put a state that dispersion binds, as it does a large adsorbed molecule, far too high.", "search": "Each changed surface was searched with the potential PET-MAD-S 1.6, learned from r²SCAN without spin, with D3(BJ) added, in 480 relaxations from random starts, short hot dynamics, ligands placed anew and hops of anions. Only forms in which every ligand is whole and bonded to the reacting atom, and no other metal atom has moved by over 1.6 Å, were counted. Those counts include a deeper search, from new starts and with more moves of anions, for the surface without its Al atom and 3 F. The vacancy was also searched without the limit on moves, which gained 0.1 eV at most. Molecules' shapes and spins were searched with the learned potential OrbMol-v2. DFT relaxed the lowest one or few of each, and its own lowest is given. A lower form may exist."}, "known_errors": ["This sort of step hasn't been checked against measurements on surfaces.", "A search with twice the effort and another seed led DFT to a form of one of the changed surfaces over 0.1 eV lower in 11 of 46 repeated cases (by up to 1.33 eV). Those repeats were made without any deeper search. On halides, slabs with 1.5 to 2.1 times the atoms changed 12 cases' energies by 0.076 eV on average (2.1% of their mean size), and by at most 0.22. VASP, on the same structures and where it found the same total moments, changed 26 cases' energies by 0.035 eV on average (1.3% of their mean size), and by at most 0.18. A finer k-mesh changed 24 cases' energies by 0.007 eV on average (0.2% of their mean size), and by at most 0.08.", "With two or more ligands on the atom, one search alone can miss a far lower form. ", "Molecules and crystals passed our check of the changes between like cases, against measured or tabulated enthalpies, which include the vibrations that these energies lack. r²SCAN+rVV10's mean errors, with their shares of the enthalpies' mean size, were 0.17 eV (5%) for 19 sublimations of halides, 0.10 eV (9%) for 13 gaseous dimers and adducts, 0.31 eV (33%) for 9 gas reactions that each exchange two to four F for Cl (half of it from InF₃ alone) and 0.33 eV (35%) for 4 reactions that form gaseous acetylacetonates. In the first two groups its values mostly lie above the enthalpies. On r²SCAN+rVV10's structures the four shares were 4, 8, 50 and 52% in HSE06-D3(BJ); 11, 10, 39 and 46% in rev-vdW-DF2; 43, 42, 41 and 53% in RPBE; 4, 5, 35 and 24% in ωB97M-V.", "Energies are electronic ones, extrapolated to no smearing, with no zero-point, thermal or entropy terms and no spin–orbit coupling. They hold for this slab and coverage, and the slab's size wasn't varied for this case.", "These are differences between minima. No barrier was calculated, nor any decomposition of the ligands, and each gas is the one written molecule, though some would condense or form larger ones."], "doubts": ["Its metal atoms are sixfold, under a closed layer of bridging F, so it's probably far less reactive than a rough fluorinated surface."], "values": [{"quantity": "energy for the atom to leave as its plain halide", "definition": "[the starting surface] → [the surface without its Al atom and 3 F] + AlF₃", "eV": {"r²SCAN+rVV10": 4.86, "HSE06-D3(BJ)": 4.6, "rev-vdW-DF2": 4.01, "RPBE": 2.45, "ωB97M-V": 4.67}, "agreement": "The 4 methods with dispersion agree on the sign, and span 0.85 eV, or 17% of r²SCAN+rVV10's value. RPBE, without dispersion, has the same sign as r²SCAN+rVV10."}, {"quantity": "energy of the whole removal from this site", "definition": "[the starting surface] + 2 PMe₃ → [the surface without its Al atom and 3 F] + AlF₃(PMe₃)₂", "eV": {"r²SCAN+rVV10": 2.53, "HSE06-D3(BJ)": 2.3, "rev-vdW-DF2": 1.94, "RPBE": 0.84, "ωB97M-V": 2.55}, "agreement": "The 4 methods with dispersion agree on the sign, and span 0.61 eV, or 24% of r²SCAN+rVV10's value. RPBE, without dispersion, has the same sign as r²SCAN+rVV10."}], "notes": ["In 144 relaxations, from the site as it was prepared, the potential found no minimum for the Al atom with 1 PMe₃ on it, or for a state on the way to it. Most often a ligand was no longer bonded to the reacting atom. So the values that need it aren't given.", "In 144 relaxations, from the site as it was prepared, the potential found no minimum for the Al atom with 2 PMe₃ on it, or for a state on the way to it. Most often a ligand was no longer bonded to the reacting atom. So the values that need it aren't given."], "states": {"about": "All of these are r²SCAN+rVV10's, unless a key names another method. An atom's number is its place in the cell, and a bonded neighbour is any atom within about 1.3 times the sum of the covalent radii. A slab's gap and edges are those of the whole thin slab at its k-points, surface states and underside included, so they aren't the material's own. Where a molecule has no bound empty level, its LUMO is a state of its box. The dipole is the whole cell's, and is positive where its positive end is on top. Numbers differ from state to state. Positions are those of the reacting atom, its ligands and their bonded neighbours, or of the atoms around a vacancy, with the vacuum along +z.", "each": [{"state": "the starting surface", "formula": "Al₄₂O₄₂F₄₂", "bonded_neighbours_Å": {"Al104": "F113 1.76, F116 1.76, F120 1.76, O79 1.92, O74 1.92, O73 1.92"}, "bonds_that_tie_it_to_the_surface_Å": {"Al104": [1.76, 1.76, 1.76, 1.92, 1.92, 1.92]}, "bader_charges_e": {"Al104": 2.62}, "gap_eV": {"r²SCAN+rVV10": 7.71, "HSE06-D3(BJ)": 8.7}, "band_edges_from_the_vacuum_eV": {"r²SCAN+rVV10": {"highest_filled": -9.32, "lowest_empty": -1.61}, "HSE06-D3(BJ)": {"highest_filled": -10.19, "lowest_empty": -1.5}}, "dipole_e_Å": -0.04, "positions_Å": "O73 1.11 0.96 10.24; O74 0.28 -1.44 10.24; O79 -1.39 0.48 10.24; Al104 0.00 0.00 11.48; F113 1.52 -0.31 12.31; F116 -1.03 -1.15 12.31; F120 -0.49 1.47 12.31"}, {"state": "PMe₃", "formula": "PC₃H₉", "bader_charges_e": {"P1": 1.6}}, {"state": "the surface without its Al atom and 3 F", "formula": "Al₄₁O₄₂F₃₉", "bonded_neighbours_Å": {"O74": "Al96 1.75, Al70 1.79, Al62 1.88", "O79": "Al92 1.75, Al69 1.79, Al62 1.88", "O73": "Al95 1.75, Al67 1.79, Al62 1.88", "Al96": "O74 1.75, O78 1.82, O83 1.86, F112 1.85, F118 1.86", "Al92": "O79 1.75, O76 1.82, O82 1.86, F106 1.85, F116 1.86", "Al95": "O73 1.75, O81 1.82, O88 1.86, F115 1.85, F111 1.86", "F116": "Al103 1.78, Al92 1.86", "F111": "Al99 1.78, Al95 1.86"}, "gap_eV": {"r²SCAN+rVV10": 6.72, "HSE06-D3(BJ)": 7.78}, "dipole_e_Å": 0.28, "positions_Å": "O73 7.45 11.89 10.23; O74 6.58 9.39 10.23; O79 4.84 11.39 10.23; Al92 4.46 12.93 10.98; Al95 8.96 11.46 10.98; Al96 5.44 8.29 10.98; F111 8.82 12.80 12.26; F116 3.37 12.13 12.26"}, {"state": "AlF₃(PMe₃)₂", "formula": "AlP₂C₆H₁₈F₃", "bonded_neighbours_Å": {"Al1": "F4 1.70, F2 1.70, F3 1.70, P18 2.50, P5 2.50"}, "bader_charges_e": {"Al1": 2.56, "F2": -0.9, "F3": -0.9, "F4": -0.9, "P5": 1.63, "P18": 1.63}, "homo_lumo_gap_eV": {"r²SCAN+rVV10": 5.67, "HSE06-D3(BJ)": 6.0}, "positions_Å": "Al1 9.02 11.01 8.83; F2 8.91 10.65 7.18; F3 7.63 11.41 9.71; F4 10.53 10.97 9.60; P5 9.35 13.42 8.27; C6 9.51 14.52 9.71; C7 10.83 13.79 7.28; C8 7.99 14.16 7.31; H9 10.37 14.20 10.31; H10 8.62 14.43 10.33; H11 9.64 15.57 9.42; H12 10.92 14.85 7.06; H13 11.71 13.45 7.82; H14 10.78 13.23 6.34; H15 7.88 13.60 6.38; H16 8.17 15.21 7.09; H17 7.07 14.06 7.88; P18 8.68 8.60 9.38; C19 8.72 8.22 11.16; C20 7.09 7.91 8.82; C21 9.92 7.48 8.67; H22 7.94 8.79 11.66; H23 8.57 7.16 11.36; H24 9.68 8.53 11.57; H25 7.02 8.02 7.74; H26 6.28 8.49 9.27; H27 6.99 6.86 9.09; H28 9.73 6.43 8.94; H29 9.91 7.58 7.59; H30 10.91 7.77 9.03"}, {"state": "AlF₃", "formula": "AlF₃", "bonded_neighbours_Å": {"Al1": "F4 1.63, F3 1.63, F2 1.63"}, "bader_charges_e": {"Al1": 2.6, "F4": -0.87}}]}, "run_times": ["r²SCAN+rVV10 relaxation in our DFT code, with the learned potential PET-MAD choosing the steps, 3 runs (122 to 126 atoms): 31 to 53 s each on 16 vCPUs (AMD EPYC).", "r²SCAN+rVV10 single point in our DFT code, with a search for lower electronic states, 3 runs (122 to 126 atoms): 44 to 105 s each on 16 vCPUs (AMD EPYC, Intel Xeon).", "search for low forms with the learned potential PET-MAD and D3(BJ), 5 runs (122 to 126 atoms): 688 to 4,270 s each on 16 vCPUs (AMD EPYC, Intel Xeon).", "search for low forms with the learned potential PET-MAD and D3(BJ) (126 atoms): 1,660 s on 32 vCPUs (Intel Xeon).", "rev-vdW-DF2 single point in our DFT code, with a search for lower electronic states, 3 runs (122 to 126 atoms): 33 to 85 s each on 16 vCPUs (AMD EPYC, Intel Xeon).", "RPBE single point in our DFT code, with a search for lower electronic states, 3 runs (122 to 126 atoms): 27 to 36 s each on 16 vCPUs (AMD EPYC).", "HSE06-D3(BJ) single point in our DFT code, with a search for lower electronic states, 3 runs (122 to 126 atoms): 11 to 13 s each on one H200.", "ωB97M-V single point in our DFT code, with a search for lower electronic states, 3 runs (122 to 126 atoms): 25 to 26 s each on one H200.", "search for a molecule's low forms with the learned potential OrbMol-v2, 3 runs (4 to 30 atoms): 17 to 91 s each on 8 vCPUs (AMD EPYC).", "r²SCAN+rVV10 relaxation of a molecule in our DFT code, with the learned potential OrbMol-v2 choosing the steps, 3 runs (4 to 30 atoms): 13 to 74 s each on 16 vCPUs (AMD EPYC).", "r²SCAN+rVV10 single point of a molecule in our DFT code, with a search for lower electronic states, 2 runs (4 to 13 atoms): 29 to 38 s each on 8 vCPUs (AMD EPYC).", "rev-vdW-DF2 single point of a molecule in our DFT code, with a search for lower electronic states, 2 runs (4 to 13 atoms): 18 to 22 s each on 8 vCPUs (AMD EPYC).", "RPBE single point of a molecule in our DFT code, with a search for lower electronic states, 2 runs (4 to 13 atoms): 10 to 13 s each on 8 vCPUs (AMD EPYC).", "HSE06-D3(BJ) single point of a molecule in our DFT code, with a search for lower electronic states, 2 runs (4 to 13 atoms): 20 to 32 s each on 8 vCPUs (AMD EPYC).", "ωB97M-V single point of a molecule in our DFT code, with a search for lower electronic states, 2 runs (4 to 13 atoms): 63 to 83 s each on 8 vCPUs (AMD EPYC).", "r²SCAN+rVV10 single point of a molecule in our DFT code, with a search for lower electronic states (30 atoms): 71 s on 16 vCPUs (AMD EPYC).", "rev-vdW-DF2 single point of a molecule in our DFT code, with a search for lower electronic states (30 atoms): 56 s on 16 vCPUs (AMD EPYC).", "RPBE single point of a molecule in our DFT code, with a search for lower electronic states (30 atoms): 19 s on 16 vCPUs (AMD EPYC).", "HSE06-D3(BJ) single point of a molecule in our DFT code, with a search for lower electronic states (30 atoms): 12 s on one H200.", "ωB97M-V single point of a molecule in our DFT code, with a search for lower electronic states (30 atoms): 34 s on one H200."]}